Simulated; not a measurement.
{"formula": "Ta2Nb3", "space_group": "C2/m", "property": "optical response and colour of a metal", "method": {"name": "r²SCAN", "program": "dft", "known_error": "In our tests on 21 metals, its reflectance near 633 nm missed the measured one by 4 percentage points in the median, but by 19 to 28 in copper, TiN and AuAl₂, and in an earlier test by 38 in VN."}, "notes": ["The spectrum is that of independent particles, without local fields or spin–orbit coupling. The free electrons' damping isn't calculated, but taken as 0.1 eV. The transitions between bands are smeared by 0.1 eV, and their lifetimes, which would smooth peaks and dips, are left out.", "A reflectance is a flat surface's at normal incidence, and the colour is that of its mirror reflection in daylight. They and ε are means over polarisations. The film is free-standing and has that mean ε, and the sunlight is AM1.5G. The sphere is far smaller than the wavelength, and a value for a range is a mean over photon energy. The dip is the lowest clear local minimum from 390 to 750 nm, and its place is only rough.", "The lowest plasmon is taken as the first energy at which ε₁ rises through zero with an ε₂ under 2, or under 5 if that zero is sharp. The strongest peak of energy loss can lie far higher. Over 8 eV ε₁ often grazes zero, so the plasmon can be many eV wide, and another zero could have counted. Its energy hasn't been tested against measurement."], "values": {"unscreened_plasma_energy_of_free_electrons_eV": 6.82, "least_unscreened_plasma_energy_over_polarisations_eV": 6.52, "polarisation_of_plasmon_and_onset": "none, as they are those of the mean ε", "lowest_plasmon_eV": 13.66, "interband_onset_eV": null, "reflectance_percent": {"450 nm": 51, "550 nm": 47, "633 nm": 51, "650 nm": 53}, "permittivity_at_633_nm": {"ε1": -2.7, "ε2": 12}, "dip_in_reflectance": {"wavelength_nm": 560, "reflectance_percent": 47}, "interband_ε2": {"0.5 eV": 91, "0.75 eV": 24, "1 eV": 13, "1.25 eV": 12, "1.5 eV": 11, "2 eV": 12, "3 eV": 19, "5 eV": 22}, "plasmonic_quality_−ε1/ε2_at_633_nm": 0.22, "colour_CIELAB": {"L*": 75, "a*": 3, "b*": -3, "C*": 4}, "sunlight_absorbed_by_an_opaque_piece_percent": 31, "daylight_through_a_10_nm_film_percent": 30, "width_of_hyperbolic_range_eV": 0.0, "absorption_of_a_small_sphere_in_water_um2_per_um3": {"400 to 700 nm": 15, "700 to 1350 nm": 4.2}, "mean_interband_ε2_from_800_to_2500_nm": 22}, "structure": {"cell": {"a": 14.029, "b": 4.659, "c": 5.733, "beta": 105.82}, "sites": [["Ta", "4i", 0.1014, 0, 0.1564], ["Ta", "4i", 0.3032, 0, 0.4562], ["Nb", "4i", 0.0991, 0, 0.6519], ["Nb", "4i", 0.2967, 0, 0.9468], ["Nb", "4i", 0.496, 0, 0.2451]], "relaxed_in": "r²SCAN", "starting_structure": "a guess, made by putting other elements into another crystal's structure, and relaxing or resizing it with learned potentials"}, "ground_state": {"method": "r²SCAN", "program": "dft", "energy_above_hull_meV_per_atom": 0, "magnetic_order": "none"}, "notes_on_the_results": {"notes": ["The free electrons' plasma energy is 6.82 eV (7.1 at 3° from a, 6.8 nearly perpendicular to the ab plane and 6.5 along b). The mean ε₁ first rises through zero at 2.10 eV, but with an ε₂ of 14 that is too damped to count as a plasmon. The lowest zero that is sharp, or has little loss, is the plasmon at 13.66 eV.", "Up to 8 eV, the mean ε₂ of the transitions between bands has local peaks of 19 at 2.9 eV and 23 at 5.1 eV. It is already over 1 at 0.3 eV, the lowest energy that is looked at, so no onset is given. A clear window, in which it stays under 1 just above the plasmon, is looked for only where the plasmon lies under 5 eV.", "Between 0.5 and 5 eV, a small sphere of it in water absorbs with its most prominent peak at 3.92 eV, where its cross-section for each volume is 29 μm² per μm³ and ε is 0.45 + 13i for the polarisation that absorbs most. The sphere's plasmon needs ε₁ near −3.5 and a small ε₂.", "From 3.76 eV to 3.86 eV, ε₁ is negative for one polarisation and positive for another. But to count as hyperbolic it has to be larger in size than ε₂ in both, and no such range is 0.05 eV wide. Within that stretch it comes nearest at 3.81 eV, where ε is −0.33 + 14i along b and 0.34 + 14i at 34° from c."]}, "run_times": {"this_property": ["r²SCAN single point with independent-particle optics (10 atoms, 360 k-points, 180-point k-mesh for the optics, 171 bands, k·p interpolation between the k-points): 74 s on 16 vCPUs (AMD EPYC)."]}}